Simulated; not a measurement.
{"film": "NiAl", "face": "NiAl(110)", "precursor": "NiCp(NO)", "co_reactants": ["Al(CH3)3"], "abbreviations": {"CpH": "cyclopentadiene, C5H6", "Cp": "cyclopentadienyl, C5H5"}, "about": "A calculated cycle of thermal atomic layer deposition (ALD), in growth on one face of the film itself, so it says nothing of nucleation on another material. Its values are calculated, and use a measurement only where they say so. The precursor and the process may never have been tried, and volatility wasn't calculated. * marks an adsorbed species, (g) a gas and (s) a solid. Formulas show which atoms are joined, and no multiple bonds.", "caveat": "In rev-vdW-DF2's tests of this slab with Cl, CO and an adatom, a finer k-mesh than the energies' moved an energy of adsorption by up to 0.02 eV (1.2%), a wider cell (where the site was the same) by 0.01 eV (1.1%), and more held layers by 0.04 eV (2.9%), where the percentages are of those energies' mean size.", "series": ["Thermal ALD on NiAl(110) with Al(CH3)3, in which the metal's precursor changes", "Thermal ALD on NiAl(110) from NiCp(NO), in which the co-reactant changes", "Thermal ALD from NiCp(NO) and Al(CH3)3, in which the film or its face changes"], "conditions": "NiCp(NO) at 10 Pa for 2 s, then Al(CH3)3 at 100 Pa for 10 s, each followed by 5 s in vacuum. Single Al(CH3)3 units are in equilibrium with larger molecules, which are taken to land as such units with no barrier.", "method": {"slab": "The slab was cut from the crystal at rev-vdW-DF2's lattice (a = 2.881 Å), and is 6.2 Å thick, with its lowest 50% of atoms held and Al and Ni outermost. In rev-vdW-DF2 it had the lowest surface energy of 8 endings of 5 low-index faces that aren't polar, each in its smallest cell, at chemical potentials midway between those of the film's equilibria with its two neighbouring solids.", "dft": "Plane-wave PAW DFT in our DFT code. Each adsorbed fragment and each step was calculated alone on a slab about 11 to 14 Å wide. Learned potentials proposed poses and paths, and rev-vdW-DF2 gave the structures and the adsorbates' harmonic vibrations. r²SCAN+rVV10, optB88-vdW and RPBE are single points on those. optB88-vdW is close kin to rev-vdW-DF2, so their agreement shows little. RPBE has no dispersion, and can leave a molecule unbound on those structures, which acts as a false barrier to its landing, so its kinetics means little for bulky precursors.", "network": "The steps were listed by rule: the loss of each ligand, the scissions of small fragments, chosen transfers of H and of ligands, and the ways to volatile products. A step outside that list may be faster. A metal complex or silane that any of our cycles doses is taken only in the pose in which it lands, even where a step makes it on the face. Some have a form that is lower by 0.2 to about 2 eV, so such a step can be far too slow. A larger ligand breaks down only by the one or two routes that a rough search with the learned potential PET-MAD found easiest, and takes H in one order. That choice matters: for one Ru precursor, adding other cycles' carbon fragments cut the growth 7 to 600 times, and the precursor's own deposition thousands of times. The co-reactant by itself runs on all this cycle's steps, which depend on the precursor's ligands, so its own deposit, and whether growth counts as self-limited, can differ greatly between cycles on one face.", "rates": "Harmonic transition-state theory, on the adsorbates' own modes less a saddle's lowest, with those under 50 cm⁻¹ raised to that, and ideal gases with their full entropy. There's no tunnelling, and equivalent paths count once. Diffusion and a molecule's landing in its adsorbed state are assumed to have no barrier. An atom joins or leaves a solid, with no barrier, as a bare adatom. On a flat face a lone one usually lies well above the solid, so the last ligand may leave more easily at a real step or island. A metal atom can also do so with one of the face's O, as at a kink, and in a further run with one halogen. Either can give etching, which may or may not be real. Where DFT's layers of a compound film's own elements, or of Al or Zn, gather into islands, atoms also pass straight between those and the solids, which can speed etching as well as growth, though a step's values are a lone adatom's. Other atoms first have to leave theirs.", "simulation": "Our own mean-field rate equations, with 15 sites a nm² and nothing fitted to measurements, ran from the clean face for up to 100 cycles. Residues can go on building up for thousands, so even a growth that isn't marked as still changing may later fall, or stop. By-products never return, one with a metal, Si or B but no C or H leaves no faster than its vapour pressure in that functional allows (where it isn't also a reactant, and the calculated solids and 100 Pa of O2 can make it up; RPBE's is often many powers of ten above the others', and can give false etching), and the face keeps its structure. In a cycle, residues stay on top and block the face, and a solid that their chemical potentials favour is only noted. The precursor was also run by itself, on the steps that all its cycles on this face share, and once more with its metal's carbides, nitrides, oxides and phosphides free to grow and one atomic layer of the film within reach. Any carbon of its own can also become graphite, with no barrier, in a third such run, and in no other. In those three its own O, and its N except on a nitride, are crowded as its other fragments are. No other solid has a surface of its own, so the model can miss the growth of an oxide that ends a real window. The cycles ended sooner only where they repeated exactly, or were very slow to integrate. Any others are marked as still changing if their deposit varied by over 5% plus 0.005 atoms a nm² in the last 30, unless they swing. A swing's mean can depend on the time steps. The metal and each calculated compound of the film's two elements can grow, with no barrier to nucleation or to mixing, though a bare metal atom reaches a compound only through its pure solid, and one atomic layer of the earlier film can react in each cycle, or in the whole of a reactant's run by itself. Many windows rest on that depth. Bare foreign adatoms that are under 1e-20 a site name no solid, unless the face also holds islands of them, or bare carbon chains.", "crowding": "A fragment's binding weakens as in DFT's layers of it, or of one with the same two or more atoms other than H, and steeply beyond the densest, which a small cell can make too sharp for a large ligand. Any other, and NH3, is raised by the layer's spreading pressure times its van der Waals footprint, and if it's volatile by at most its binding. Any attraction in DFT's layers is left out, unless single atoms gather into islands. A gas with a calculated vapour pressure counts as volatile above 1e-4 Pa, a sharp switch that can itself start or stop the growth. Only this cycle's own layers lend their curves, so another cycle on this face may crowd the same fragment differently. A molecule that may lie on top of the layer takes almost no room, so one that evaporates slowly can pile up past a layer. A metal complex's saddle is raised as its reactants are, and any other by the mean of its two sides. There are no hydrogen bonds between unlike species, so NH3 and H2O are hindered too much. In 5678 of our rev-vdW-DF2 calculations of a fragment or a saddle in a layer of another, made after this rule was chosen, the mean rise was 0.52 eV, and 0.80 eV by this rule, whose mean error was 0.50 eV (77% of the rises' mean size). 40% of those layers were of O, CO, Cl or F, and 75% on pure metals. A full layer can jam, since a step's products need their whole size in it, which can give a false lack of growth. Growth can be very sensitive to those sizes: making one residue 7% smaller cut one cycle's a hundredfold, and giving fragments that differ only in H their own sizes, in place of one, moved some onsets by over 200 K, in several functionals alike. The model also assumes that H crowds only H, that bare metal atoms crowd only each other, that a co-reactant's own O, N, halogen, Si, B, Al or Zn species crowd only each other (but for O beside a halide or oxide precursor), and that all the rest crowd each other. In DFT's layers those groups do crowd each other. The assumption stands in for a real layer's defects and for reactions on top of it, so the groups' amounts can add up to more than a real face holds. One further run has a single group. Where a layer was calculated in two cells, and its lone fragment binds more strongly in the wider one than in the narrower, that gain is left out, as is any smaller repulsion."}, "checks_against_measurements": ["This model missed our pass mark against published processes (70% of each outcome right, and temperatures within 50 K, better than guessing their median and 75% in order). So did an earlier version, whose cases guided its changes. It ran at its own doses, on flat faces, and is fitted to no case, but wasn't built blind to any. Growth counted, self-limited or not, at any temperature that the paper tried, unless one foreign solid stayed favoured. The figures are rev-vdW-DF2's. Its new cases are too few for a pass. Of 6 processes that grew the metal, it grew it in 3, but all of those are just old cases with one more dose. In 6 that grew an oxide or a nitride, it grew no metal, but nothing else either. For 7 precursors, its temperatures of decomposition were a mean 219 K from the published ones (42% of the absolute temperature; +162 K with its sign), or 120 K (23%; +40 K) if their carbon can become graphite, against 85 K for guessing their median. Many of the published ones are only upper bounds, and one is disputed. On the old cases, which are no test of the changes, it grew the metal in 19 of the 24 that did (RPBE in 4, and rev-vdW-DF2 in 2 if every adsorbate crowds every other), and wrongly in 3 of the 11 that didn't. It was off by 78 K (16%; +58 K) in 18 lowest reported temperatures of growth, against 47 K for guessing, and by 267 K (50%; +255 K) in 8 of decomposition, or 126 K (24%; +37 K) with graphite, against 86 K. Temperatures outside 50 to 650 °C count as those ends, and without graphite 9 of the 15 precursors didn't decompose below 650 °C. Most of the processes that grew the metal burn the ligands of Ru, Rh or Ir, and none confirms the model's growth from a chloride, or of a silicide or an aluminide.", "Against the tabulated enthalpies of 26 whole reactions of 12 precursors (halides, carbonyls and RuO₄), for each molecule of precursor, the mean absolute error was 1.57 eV (47% of the mean size) in rev-vdW-DF2, 1.59 (47%) in r²SCAN+rVV10, 1.94 (57%) in optB88-vdW and 1.76 (52%) in RPBE. Every one was too far uphill in every method, so the methods' spread doesn't show this error. VASP repeated three of them in all but RPBE, and was a further 0.05 to 0.36 eV uphill (2% to 13% of the error). In rev-vdW-DF2, 93 differences between them of over 0.3 eV (5.1 on average) were 15% off, and 95% had the right sign. So rev-vdW-DF2 missed our pass mark (0.5 eV and 15%). For 3 that burn two precursors' ligands, the mean absolute error was 5.53 eV (8.9% of the mean size) in rev-vdW-DF2, 4.46 (7.1%) in r²SCAN+rVV10, 5.67 (9.1%) in optB88-vdW and 4.88 (7.8%) in RPBE. So rev-vdW-DF2 missed our pass mark (the same).", "Against 15 barriers of small molecules on Ru, Rh, Ir and NiAl, derived from measurements (three are those of functionals that match molecular beams, one of them RPBE), the mean absolute error was 0.41 eV (46% of the mean size) in rev-vdW-DF2, 0.50 (55%) in r²SCAN+rVV10, 0.35 (39%) in optB88-vdW and 0.16 (18%) in RPBE. On average rev-vdW-DF2 put the 7 from the gas 0.56 eV (77%) too low, the 5 splittings on the surface 0.29 eV (31%) too low and the 3 recombinations 0.28 eV (22%) too high. In rev-vdW-DF2, 29 differences between them of over 0.2 eV (0.87 on average) were 58% off, and 86% had the right sign. So rev-vdW-DF2 missed our pass mark (0.2 eV and 25%, with differences under 50% off and 85% right in sign). RPBE met it. Trends between faces are barely tested. No measured case had a halogen, a precursor or a large ligand, or was on Mo or a silicide.", "Against 9 binding energies of H, O and small molecules on Ru, Rh and Ir, derived from measurements, the mean absolute error was 0.33 eV (29% of the mean size) in rev-vdW-DF2, 0.49 (43%) in r²SCAN+rVV10, 0.33 (29%) in optB88-vdW and 0.29 (25%) in RPBE. In rev-vdW-DF2, all of them were too strong. RPBE's error is mostly that of NH₃ and two alkanes, which it binds too weakly or not at all. In rev-vdW-DF2, 7 differences between them of over 0.2 eV (0.61 on average) were 25% off, and 100% had the right sign. So rev-vdW-DF2 missed our pass mark (0.2 eV and 25%, with differences under 50% off and 85% right in sign). Trends between faces are barely tested. No measured case had a halogen, a precursor or a large ligand, or was on Mo or a compound."], "this_network": {"fragments": 82, "steps": {"with a saddle": 111, "with no saddle on their lowest proposed path": 2, "dropped, since a fragment of theirs falls apart by itself": 1}, "layers": 21}, "how_steps_are_given": "Each functional's list is the reaction energy and the barrier (electronic, in eV), and log10 of the rate constant per second at 200, 300 and 400 °C. All are for the bare face, and count from reactants that lie apart, so crowding changes them. A rate is the constant times each reactant's coverage, and a landing's is for one site at its dose's pressure. The bonds and the prefactor are rev-vdW-DF2's, and the prefactor goes with the electronic barrier at 300 °C. The lists of fastest steps rank only scissions, chosen transfers and desorption, and not additions or most other reverse steps, which may be faster.", "cycle": {"simulation": "rev-vdW-DF2's at 400 °C", "outcome": "no growth of NiAl, with solid C favoured", "route": "A closed route for one unit of film, which doesn't run at any useful rate. It's pieced together from the commonest steps in any of that simulation's cycles, with a preference for taking up a co-reactant and for ordinary by-products.", "net": {"reaction": "NiCp(NO)(g) + 2 Al(CH3)3(g) → NiAl(s) + Al(CH3)2Cp(g) + HCN(g) + CO(g) + 3/2 H2(g) + 2 CH4(g)", "agreement": "The functionals agree on the sign at 300 °C, where they differ by up to 0.20 eV, or 5% of its mean size.", "by_other_methods": {"about": "Enthalpy at 298 K, partly from measurement. The gases and the solid's free atoms are in each method, in Gaussians, with rev-vdW-DF2's vibrations. The atoms condense by their elements' measured enthalpies of sublimation (CRC Handbook, 2000), and a compound forms from its elements in rev-vdW-DF2. It has no spin–orbit coupling, whose lowering of a heavy atom would put deposition further downhill. No rate or simulation uses it. Against the tabulated enthalpies of 12 reductions of gaseous halides and oxides by H₂, the mean absolute error was 0.46 eV (20% of the mean size) in ωB97M-V, 0.55 (23%) in ωB97M(2) and 0.35 (15%) in CCSD(T). So ωB97M-V missed our pass mark (0.5 eV and 15%). On the 26 reactions by which the slabs' methods were checked, the mean absolute error was 0.72 eV (21% of the mean size) in ωB97M-V, 0.85 (25%) in ωB97M(2) and 0.32 (9.4%) in CCSD(T). On the 3 that burn ligands, the mean absolute error was 1.68 eV (2.7% of the mean size) in ωB97M-V, 1.68 (2.7%) in ωB97M(2) and 0.32 (2.1%) in CCSD(T) (on the 1 that gave a value). No scored case had Rh or Ir. The double hybrid ωB97M(2) can break down on Ni and Co complexes: it gives 4.0 eV for Ni(CO)4 → Ni + 4 CO, over twice CCSD(T)'s 1.9. No scored case had Co.", "enthalpy_at_25_°C_eV": {"CCSD(T)": -2.25, "ωB97M-V": -3.43, "ωB97M(2)": -1.71}}}, "doses": [{"dose": "NiCp(NO)", "sum": "NiCp(NO)(g) + Al* → NiAl(s) + CCHCHCHC* + H2(g) + N* + O*", "steps": [{"step": "NiCp(NO)(g) → NiCp(NO)*", "rev-vdW-DF2": [-2.1, 0.0, 3.8, 3.8, 3.7], "r²SCAN+rVV10": [-2.5, 0.0, 3.8, 3.8, 3.7], "optB88-vdW": [-2.23, 0.0, 3.8, 3.8, 3.7], "RPBE": [-0.57, 0.0, 3.8, 3.8, 3.4]}, {"step": "NiCp(NO)* → Ni(Cp)* + NO*", "rev-vdW-DF2": [0.05, 0.6, 7.1, 8.2, 8.9], "r²SCAN+rVV10": [0.05, 0.63, 6.7, 7.8, 8.7], "optB88-vdW": [0.06, 0.61, 6.9, 8.0, 8.8], "RPBE": [0.17, 0.66, 6.5, 7.6, 8.5], "bonds_at_the_saddle": "Ni–N 2.65 Å", "log10_prefactor": 13.4}, {"step": "Ni(Cp)* → Ni* + (Cp)*", "rev-vdW-DF2": [1.39, 1.74, -5.3, -2.1, 0.1], "r²SCAN+rVV10": [1.48, 1.93, -7.4, -3.9, -1.4], "optB88-vdW": [1.47, 1.74, -5.3, -2.2, 0.0], "RPBE": [1.8, 2.07, -8.8, -5.1, -2.4], "bonds_at_the_saddle": "Ni–C 2.98 Å", "log10_prefactor": 13.1}, {"step": "(Cp)* → cyclo[CCHCHCHCH]* + H*", "rev-vdW-DF2": [0.32, 1.06, 4.3, 6.1, 7.4], "r²SCAN+rVV10": [0.31, 1.13, 3.6, 5.5, 6.9], "optB88-vdW": [0.28, 1.0, 5.0, 6.7, 7.9], "RPBE": [0.35, 0.89, 6.2, 7.7, 8.7], "bonds_at_the_saddle": "C–H 1.81 Å", "log10_prefactor": 15.5}, {"step": "cyclo[CCHCHCHCH]* → cyclo[CCCHCHCH]* + H*", "rev-vdW-DF2": [0.14, 0.7, 6.8, 8.0, 8.8], "r²SCAN+rVV10": [0.0, 0.71, 6.7, 7.9, 8.7], "optB88-vdW": [0.15, 0.69, 6.9, 8.0, 8.8], "RPBE": [0.01, 0.66, 7.3, 8.3, 9.1], "bonds_at_the_saddle": "C–H 1.69 Å", "log10_prefactor": 14.1}, {"step": "cyclo[CCCHCHCH]* → CCHCHCHC*", "rev-vdW-DF2": [-0.09, 0.7, 6.0, 7.2, 8.1], "r²SCAN+rVV10": [-0.18, 0.76, 5.3, 6.7, 7.6], "optB88-vdW": [-0.06, 0.7, 6.0, 7.3, 8.1], "RPBE": [-0.02, 0.78, 5.2, 6.6, 7.5], "bonds_at_the_saddle": "C–C 2.06 Å", "log10_prefactor": 13.4}, {"step": "NO* → N* + O*", "rev-vdW-DF2": [-2.55, 0.24, 10.4, 10.8, 11.1], "r²SCAN+rVV10": [-2.72, 0.28, 9.9, 10.4, 10.8], "optB88-vdW": [-2.67, 0.19, 10.9, 11.2, 11.5], "RPBE": [-2.45, 0.35, 9.1, 9.8, 10.2], "bonds_at_the_saddle": "N–O 1.76 Å", "log10_prefactor": 12.9}, {"step": "2 H* → H2*", "note": "Its top is the highest of several saddles.", "rev-vdW-DF2": [0.57, 0.78, 5.4, 6.9, 7.9], "r²SCAN+rVV10": [0.86, 0.87, 4.4, 6.1, 7.3], "optB88-vdW": [0.44, 0.78, 5.5, 7.0, 8.0], "RPBE": [0.36, 0.74, 5.8, 7.3, 8.3], "bonds_at_the_saddle": "H–H 1.26 Å", "log10_prefactor": 13.8}, {"step": "H2* → H2(g)", "rev-vdW-DF2": [0.04, 0.04, 11.8, 11.7, 11.6], "r²SCAN+rVV10": [0.04, 0.04, 11.8, 11.7, 11.6], "optB88-vdW": [0.05, 0.05, 11.6, 11.6, 11.5], "RPBE": [-0.01, 0.0, 12.3, 12.1, 11.9], "log10_prefactor": 12.0}, {"step": "Ni* → Ni(s)"}, {"step": "Ni(s) + Al* → NiAl(s)"}]}, {"dose": "Al(CH3)3", "sum": "2 Al(CH3)3(g) + CCHCHCHC* + N* + O* → Al(CH3)2Cp(g) + Al* + HCN(g) + CO(g) + 1/2 H2(g) + 2 CH4(g)", "steps": [{"step": "Al(CH3)3(g) → Al(CH3)3*", "times": "2", "rev-vdW-DF2": [-0.91, 0.0, 5.0, 4.9, 4.9], "r²SCAN+rVV10": [-1.08, 0.0, 5.0, 4.9, 4.9], "optB88-vdW": [-0.93, 0.0, 5.0, 4.9, 4.9], "RPBE": [0.05, 0.05, -0.9, -0.6, -0.3]}, {"step": "Al(CH3)3* → Al(CH3)2* + CH3*", "times": "2", "rev-vdW-DF2": [-0.11, 0.13, 11.9, 12.1, 12.2], "r²SCAN+rVV10": [-0.26, 0.06, 12.5, 12.6, 12.7], "optB88-vdW": [0.0, 0.21, 11.0, 11.4, 11.6], "RPBE": [-0.08, 0.19, 11.2, 11.6, 11.8], "bonds_at_the_saddle": "Al–C 2.90 Å", "log10_prefactor": 13.2}, {"step": "CCHCHCHC* → cyclo[CCCHCHCH]*", "rev-vdW-DF2": [0.09, 0.79, 4.8, 6.2, 7.3], "r²SCAN+rVV10": [0.18, 0.94, 3.2, 4.9, 6.2], "optB88-vdW": [0.06, 0.76, 5.1, 6.5, 7.5], "RPBE": [0.02, 0.79, 4.7, 6.2, 7.2], "bonds_at_the_saddle": "C–C 2.06 Å", "log10_prefactor": 13.2}, {"step": "Al(CH3)2* → Al(CH3)* + CH3*", "times": "2", "rev-vdW-DF2": [0.25, 0.42, 7.2, 8.0, 8.5], "r²SCAN+rVV10": [0.08, 0.36, 7.8, 8.5, 8.9], "optB88-vdW": [0.37, 0.45, 6.8, 7.7, 8.2], "RPBE": [0.39, 0.56, 5.7, 6.7, 7.4], "bonds_at_the_saddle": "Al–C 3.01 Å", "log10_prefactor": 11.7}, {"step": "Al(CH3)* → Al* + CH3*", "rev-vdW-DF2": [1.26, 1.47, -3.4, -0.7, 1.2], "r²SCAN+rVV10": [1.33, 1.69, -5.6, -2.5, -0.4], "optB88-vdW": [1.33, 1.47, -3.3, -0.6, 1.3], "RPBE": [1.63, 1.81, -6.9, -3.6, -1.3], "bonds_at_the_saddle": "Al–C 3.02 Å", "log10_prefactor": 12.3}, {"step": "CH3* → CH2* + H*", "times": "2", "rev-vdW-DF2": [0.4, 0.87, 5.1, 6.5, 7.5], "r²SCAN+rVV10": [0.36, 0.89, 5.0, 6.4, 7.5], "optB88-vdW": [0.43, 0.92, 4.6, 6.1, 7.2], "RPBE": [0.53, 0.96, 4.2, 5.8, 6.9], "bonds_at_the_saddle": "C–H 1.88 Å", "log10_prefactor": 14.2}, {"step": "CH2* → CH* + H*", "times": "2", "rev-vdW-DF2": [-0.35, 0.29, 10.6, 11.1, 11.4], "r²SCAN+rVV10": [-0.42, 0.27, 10.8, 11.2, 11.5], "optB88-vdW": [-0.31, 0.34, 10.1, 10.6, 11.0], "RPBE": [-0.32, 0.3, 10.5, 11.0, 11.3], "bonds_at_the_saddle": "C–H 1.61 Å", "log10_prefactor": 13.6}, {"step": "CH* → C* + H*", "times": "2", "rev-vdW-DF2": [0.27, 1.14, 2.3, 4.2, 5.6], "r²SCAN+rVV10": [0.14, 1.1, 2.8, 4.7, 6.0], "optB88-vdW": [0.32, 1.2, 1.7, 3.8, 5.2], "RPBE": [0.41, 1.28, 0.9, 3.1, 4.6], "bonds_at_the_saddle": "C–H 1.72 Å", "log10_prefactor": 14.3}, {"step": "cyclo[CCCHCHCH]* + H* → cyclo[CCHCHCHCH]*", "rev-vdW-DF2": [-0.14, 0.56, 6.8, 7.9, 8.7], "r²SCAN+rVV10": [0.0, 0.71, 5.3, 6.6, 7.6], "optB88-vdW": [-0.15, 0.54, 7.1, 8.2, 8.9], "RPBE": [-0.01, 0.65, 6.0, 7.2, 8.1], "bonds_at_the_saddle": "C–H 1.69 Å", "log10_prefactor": 12.9}, {"step": "cyclo[CCHCHCHCH]* + H* → (Cp)*", "rev-vdW-DF2": [-0.32, 0.75, 6.2, 7.6, 8.6], "r²SCAN+rVV10": [-0.31, 0.82, 5.4, 7.0, 8.1], "optB88-vdW": [-0.28, 0.72, 6.5, 7.9, 8.8], "RPBE": [-0.35, 0.54, 8.4, 9.4, 10.1], "bonds_at_the_saddle": "C–H 1.81 Å", "log10_prefactor": 14.2}, {"step": "Al(CH3)* + (Cp)* → Al(CH3)(Cp)*", "rev-vdW-DF2": [0.17, 0.34, 8.8, 9.4, 9.9], "r²SCAN+rVV10": [0.38, 0.42, 7.9, 8.7, 9.2], "optB88-vdW": [-0.02, 0.28, 9.3, 9.9, 10.3], "RPBE": [-0.1, 0.34, 8.7, 9.4, 9.8], "bonds_at_the_saddle": "Al–C 3.07 Å", "log10_prefactor": 12.4}, {"step": "Al(CH3)(Cp)* + CH3* → Al(CH3)2(Cp)*", "rev-vdW-DF2": [-0.23, 0.15, 10.4, 10.7, 10.9], "r²SCAN+rVV10": [-0.3, 0.33, 8.5, 9.1, 9.6], "optB88-vdW": [-0.16, 0.0, 11.9, 12.0, 12.0], "RPBE": [0.08, 0.12, 10.7, 11.0, 11.1], "bonds_at_the_saddle": "Al–C 2.62 Å", "log10_prefactor": 12.0}, {"step": "Al(CH3)2(Cp)* → Al(CH3)2Cp(g)", "rev-vdW-DF2": [1.26, 1.26, 6.0, 8.3, 9.8], "r²SCAN+rVV10": [1.64, 1.64, 2.0, 5.0, 7.0], "optB88-vdW": [1.11, 1.11, 7.6, 9.6, 11.0], "RPBE": [-0.47, 0.0, 13.0, 13.1, 13.1], "log10_prefactor": 19.4}, {"step": "CH3* + H* → CH4*", "times": "2", "rev-vdW-DF2": [-0.58, 0.78, 5.3, 6.8, 7.9], "r²SCAN+rVV10": [-0.33, 0.97, 3.2, 5.1, 6.5], "optB88-vdW": [-0.72, 0.74, 5.7, 7.1, 8.2], "RPBE": [-1.03, 0.64, 6.8, 8.1, 9.0], "bonds_at_the_saddle": "C–H 1.61 Å", "log10_prefactor": 13.7}, {"step": "CH4* → CH4(g)", "times": "2", "rev-vdW-DF2": [0.11, 0.11, 11.7, 11.7, 11.7], "r²SCAN+rVV10": [0.12, 0.12, 11.6, 11.6, 11.6], "optB88-vdW": [0.15, 0.15, 11.3, 11.4, 11.4], "RPBE": [-0.05, 0.0, 13.0, 13.1, 12.9], "log10_prefactor": 12.7}, {"step": "C* + N* → CN*", "rev-vdW-DF2": [-0.17, 1.73, -5.2, -2.0, 0.3], "r²SCAN+rVV10": [-0.13, 1.91, -7.2, -3.6, -1.1], "optB88-vdW": [-0.14, 1.73, -5.2, -2.0, 0.2], "RPBE": [-0.37, 1.63, -4.1, -1.1, 1.0], "bonds_at_the_saddle": "C–N 2.01 Å", "log10_prefactor": 13.2}, {"step": "CN* + H* → HCN*", "rev-vdW-DF2": [0.02, 1.04, 1.9, 3.8, 5.2], "r²SCAN+rVV10": [0.13, 1.22, -0.1, 2.2, 3.8], "optB88-vdW": [0.0, 1.04, 1.8, 3.7, 5.1], "RPBE": [-0.01, 1.07, 1.5, 3.5, 4.9], "bonds_at_the_saddle": "C–H 1.45 Å", "log10_prefactor": 12.9}, {"step": "HCN* → HCN(g)", "rev-vdW-DF2": [1.23, 1.23, 4.2, 6.4, 7.9], "r²SCAN+rVV10": [1.52, 1.52, 1.1, 3.8, 5.7], "optB88-vdW": [1.16, 1.16, 4.9, 7.0, 8.4], "RPBE": [0.42, 0.42, 12.9, 13.1, 13.1], "log10_prefactor": 17.2}, {"step": "C* + O* → CO*", "rev-vdW-DF2": [0.24, 1.81, -5.9, -2.6, -0.2], "r²SCAN+rVV10": [0.36, 1.94, -7.3, -3.7, -1.2], "optB88-vdW": [0.36, 1.89, -6.8, -3.3, -0.8], "RPBE": [-0.26, 1.78, -5.6, -2.3, 0.0], "bonds_at_the_saddle": "C–O 1.81 Å", "log10_prefactor": 13.3}, {"step": "CO* → CO(g)", "rev-vdW-DF2": [1.29, 1.29, 2.7, 4.9, 6.4], "r²SCAN+rVV10": [1.47, 1.47, 0.7, 3.3, 5.0], "optB88-vdW": [1.23, 1.23, 3.2, 5.3, 6.8], "RPBE": [0.92, 0.92, 6.5, 8.0, 9.1], "log10_prefactor": 16.2}, {"step": "2 H* → H2*", "times": "1/2", "values": "as above"}, {"step": "H2* → H2(g)", "times": "1/2", "values": "as above"}]}]}, "competing_reactions": {"fastest_steps_of_each_reactant_and_ligand": {"NiCp(NO)*": [{"step": "NiCp(NO)* → Ni(Cp)* + NO*", "values": "as above"}, {"step": "NiCp(NO)* → Ni(cyclo[CCHCHCHCH])(NO)* + H*", "rev-vdW-DF2": [0.67, 1.54, -2.0, 0.6, 2.4], "r²SCAN+rVV10": [0.65, 1.52, -1.8, 0.7, 2.5], "optB88-vdW": [0.72, 1.66, -3.3, -0.5, 1.4], "RPBE": [0.89, 1.88, -5.6, -2.4, -0.2], "bonds_at_the_saddle": "C–H 1.69 Å", "log10_prefactor": 14.1}, {"step": "NiCp(NO)* → NiCp(NO)(g)", "rev-vdW-DF2": [2.1, 2.1, -4.4, -0.6, 2.1], "r²SCAN+rVV10": [2.5, 2.5, -8.6, -4.1, -0.9], "optB88-vdW": [2.23, 2.23, -5.7, -1.7, 1.1], "RPBE": [0.57, 0.57, 11.9, 12.9, 13.1], "log10_prefactor": 17.9}], "Al(CH3)3*": [{"step": "Al(CH3)3* → Al(CH3)2* + CH3*", "values": "as above"}, {"step": "Al(CH3)3* → Al(CH3)3(g)", "rev-vdW-DF2": [0.91, 0.91, 8.6, 10.2, 11.2], "r²SCAN+rVV10": [1.08, 1.08, 6.8, 8.6, 9.9], "optB88-vdW": [0.93, 0.93, 8.4, 10.0, 11.0], "RPBE": [-0.05, 0.0, 13.0, 13.1, 13.1], "log10_prefactor": 18.2}], "(Cp)*": [{"step": "(Cp)* → cyclo[CCHCHCHCH]* + H*", "values": "as above"}], "NO*": [{"step": "NO* → N* + O*", "values": "as above"}, {"step": "NO* → NO(g)", "rev-vdW-DF2": [2.03, 2.03, -4.4, -0.8, 1.8], "r²SCAN+rVV10": [2.14, 2.14, -5.6, -1.7, 1.0], "optB88-vdW": [2.07, 2.07, -4.8, -1.1, 1.5], "RPBE": [1.06, 1.06, 5.9, 7.8, 9.1], "log10_prefactor": 17.1}], "CH3*": [{"step": "CH3* → CH2* + H*", "values": "as above"}, {"step": "CH3* → CH3(g)", "rev-vdW-DF2": [1.69, 1.69, -0.5, 2.4, 4.4], "r²SCAN+rVV10": [1.69, 1.69, -0.6, 2.4, 4.4], "optB88-vdW": [1.59, 1.59, 0.5, 3.3, 5.2], "RPBE": [1.12, 1.12, 5.5, 7.4, 8.7], "log10_prefactor": 17.2}]}, "the_precursor_alone": {"about": "One dose and purge of the precursor on the clean face at 400 °C, in rev-vdW-DF2's simulation.", "gases_given_off_less_taken_up_per_nm2": {"H2(g)": 2.7, "NiCp(NO)(g)": -2.4, "N2(g)": 0.02, "HCN(g)": 0.0098, "CpH(g)": 0.0068}, "left_on_each_nm2": {"O*": 2.4, "N*": 2.3, "CCHCHCHC*": 1.4, "CCHCHCC*": 0.76, "cyclo[CCCHCHCH]*": 0.19}, "one_of_its_routes": "3/2 NiAl(s) + NiCp(NO)(g) → 1/2 Ni5Al3(s) + CCHCHCHC* + H2(g) + N* + O*", "steps": [{"step": "NiCp(NO)(g) → NiCp(NO)*", "values": "as above"}, {"step": "NiCp(NO)* → Ni(Cp)* + NO*", "values": "as above"}, {"step": "Ni(Cp)* → Ni* + (Cp)*", "values": "as above"}, {"step": "(Cp)* → cyclo[CCHCHCHCH]* + H*", "values": "as above"}, {"step": "cyclo[CCHCHCHCH]* → cyclo[CCCHCHCH]* + H*", "values": "as above"}, {"step": "cyclo[CCCHCHCH]* → CCHCHCHC*", "values": "as above"}, {"step": "NO* → N* + O*", "values": "as above"}, {"step": "2 H* → H2*", "values": "as above"}, {"step": "H2* → H2(g)", "values": "as above"}, {"step": "Ni* → Ni(s)", "values": "as above"}, {"step": "5/2 NiAl(s) → 1/2 Ni5Al3(s) + Al*", "times": "3/5"}, {"step": "2/3 Ni(s) + Al* → 1/3 Ni2Al3(s)", "times": "3/2"}, {"step": "5/9 Ni2Al3(s) → 2/9 Ni5Al3(s) + Al*", "times": "9/10"}]}, "by_thermodynamics": {"about": "Each reactant's most favourable overall reaction by itself or with the film, whatever its rate, among the calculated solids and this network's gases, by rev-vdW-DF2's free energy at 300 °C.", "NiCp(NO)": {"reaction": "17/3 NiAl(s) + NiCp(NO)(g) → 4/3 Ni5Al3(s) + 1/3 Al2O3(s) + AlN(s) + 15/4 C(s) + 5/4 CH4(g)", "agreement": "The functionals agree on the sign at 300 °C, where they differ by up to 2.63 eV, or 31% of its mean size."}, "Al(CH3)3": {"reaction": "2 NiAl(s) + Al(CH3)3(g) → Ni2Al3(s) + 3/4 C(s) + 9/4 CH4(g)", "agreement": "The functionals agree on the sign at 300 °C, where they differ by up to 0.20 eV, or 10% of its mean size."}}, "decomposition_in_the_gas": {"method": "Single points in Gaussian bases in our DFT code, on PBE0-D3(BJ) structures, for the single steps that a search with the learned potential OrbMol-v2 found likeliest. Saddles have transition-state theory's rates, and bonds that break without one a ceiling, from rejoining at every collision. The rates are for 10 Pa of the vapour in 100 Pa of N2, and are forward ones alone, so less is lost where the products rejoin. Surfaces, chains and routes of several steps aren't counted, and can be far faster. Against 5 measured rates of silanes' and aluminium alkyls' eliminations at high pressure, the rates were off by a mean factor of 18.1 in ωB97M-V, 19.8 in PBE0-D3(BJ) and 86.0 in r²SCAN-D4. As free-energy barriers, in ωB97M-V, 8 differences between them of over 0.2 eV (0.68 on average) were 29% off, and 100% had the right sign. So ωB97M-V missed our pass mark (tenfold, with differences under 50% off and 85% right in sign). No transition metal's rate was checked, nor the slowing at low pressure. These rates aren't in the simulation.", "NiCp(NO)": {"fastest_at_400_°C": "NiCp(NO) → NiCp + NO", "doubts": ["Some of these results are doubtful; see the notes after them."], "log10 of a ceiling on the calculated channels' forward rate per second at 200, 300 and 400 °C": {"ωB97M-V": [-5.5, -1.3, 1.3], "PBE0-D3(BJ)": [-10.2, -5.0, -1.4], "r²SCAN-D4": [-22.2, -14.8, -9.7], "ωB97M(2)": [-17.9, -11.3, -6.7], "CCSD(T)": [-17.3, -10.8, -6.3]}, "notes_on_the_results": {"doubts": ["ωB97M-V's energy of NiCp(NO) → NiCp + NO is 108 kJ/mol below CCSD(T)'s 351 (both electronic), so the main value is unsure."]}}, "Al(CH3)3": {"fastest_at_400_°C": "Al(CH3)3 → Al(CH3)2 + CH3", "log10 of a ceiling on the calculated channels' forward rate per second at 200, 300 and 400 °C": {"ωB97M-V": [-21.6, -14.8, -9.9], "PBE0-D3(BJ)": [-18.9, -12.6, -8.1], "r²SCAN-D4": [-17.6, -11.4, -7.1], "ωB97M(2)": [-21.1, -14.3, -9.6], "CCSD(T)": [-20.3, -13.7, -9.0]}}}}, "simulated_growth": {"about": "Simulated every 25 °C. Growth is the metal's atoms a nm² in the last cycle, and counts from 0.15. It's unlimited, as in chemical vapour deposition, if it's over 30 or if a dose of the precursor by itself still deposits over a quarter as much after 200 to 1,900 s of it, on the shared steps, which lack any traps or routes that this cycle's add. That deposit may then still be changing, by tenfold or more. What one reactant deposits otherwise is named at about that share, and etching is a net loss of the metal. Such rates assume an endless supply of gas. Self-limited growth needn't be saturated, since the cycle may clear the residues that stop a reactant by itself. A window is where growth is self-limited, the metal's share of the deposit is within 9 at.% of the film's, the precursor doesn't go on depositing with its residues, and no foreign solid is named. One is named only if it's favoured at the end of every dose (in unlimited growth, of the precursor's), among the elements and the incomplete set of compounds, nearly all binary, that were calculated. The face also has to hold over one atom a nm² of each of its foreign elements, even if only in whole ligands, so a solid may be favoured within a window too. Of several, the one that gains most for each of its atoms is named, though another may be more stable. All four functionals put every checked deposition from a halide, a carbonyl or RuO4 too far uphill, by about half of its enthalpy's mean size, so a lack of growth, or etching, may be false even where they agree.", "doubt": "The precursor's carbon has no sink in the model's main runs, so any that stays shuts the face, and limits the growth by assumption. A lack of deposition by the precursor alone, or a window's upper end, is therefore no sign that it's stable. In the other limit, if its carbon can also become graphite with no barrier, which may be too easy, the precursor alone still stops up to 650 °C in rev-vdW-DF2. Other residues, or fragments that don't reach bare C, can still shut the face, so that is no sign of stability either.", "rev-vdW-DF2": {"outcomes": {"50 to 225 °C": "no growth of NiAl, with solid C favoured", "250 °C": "no growth of NiAl, with solid AlN favoured", "275 °C": "no growth of NiAl, with solid C favoured", "300 °C": "no growth of NiAl, with solid AlN favoured", "325 to 425 °C": "no growth of NiAl, with solid C favoured", "450 to 475 °C": "the cycles deposit an excess of the co-reactant's metal, with solid C favoured", "500 to 650 °C": "no growth of NiAl, with solid C favoured"}, "°C": [100, 150, 200, 250, 300, 350, 400], "Ni in a cycle": [0, 0, 0, 0.01, 0.0057, 0, 0], "Al in a cycle": [0, 0, 0, 0.017, 0.062, 0.045, 0.31], "Ni from the precursor alone, with no sink for its carbon": [0, 0, 0, 0, 0.024, 0, 0], "Ni from the precursor alone, if its residues can form solids, and its carbon graphite, with no barrier": [0, 0, 0, 0, 0.024, 0, 0.023], "atoms from Al(CH3)3 alone, in one dose after a long exposure of the clean face": [0, 0, 0, 0.076, 0.014, 0.023, 0.017], "still_changing_in_the_last_cycle": "275 to 350 and 450 to 575 °C", "C left in broken ligands by its first dose": [0, 0, 0, 0.023, 0.61, 6.8, 12], "at_400_°C_where_the_cycles_give_no_growth": {"left_on_each_nm2": {"Al*": 13, "Al(CH3)*": 6.4, "CCHCHCC*": 3.5, "O*": 2.3}, "most_limiting_step": "The face is still slowly filling with C, of which the doses remove less than they bring."}}, "r²SCAN+rVV10": {"outcomes": {"50 to 275 °C": "no growth of NiAl, with solid C favoured", "300 to 325 °C": "no growth of NiAl, with solid AlN favoured", "350 to 400 °C": "no growth of NiAl, with solid C favoured", "425 to 450 °C": "the cycles deposit an excess of the co-reactant's metal, with solid C favoured", "475 °C": "the cycles deposit an excess of the co-reactant's metal, with solid C favoured; the co-reactant by itself, from the clean face, goes on depositing its own metal", "500 to 625 °C": "the cycles deposit an excess of the co-reactant's metal, with solid C favoured", "650 °C": "no growth of NiAl, with solid C favoured"}, "°C": [100, 150, 200, 250, 300, 350, 400], "Ni in a cycle": [0, 0, 0, 0, 0, 0, 0], "Al in a cycle": [0, 0, 0, 0.0082, 0.078, 0.51, 0.5], "Ni from the precursor alone, with no sink for its carbon": [0, 0, 0, 0, 0.017, 0, 0], "Ni from the precursor alone, if its residues can form solids, and its carbon graphite, with no barrier": [0, 0, 0, 0, 0.017, 0, 0.018], "atoms from Al(CH3)3 alone, in one dose after a long exposure of the clean face": [0, 0, 0, 0, 0.015, 0.032, 0.066], "still_changing_in_the_last_cycle": "275 to 300 and 350 to 650 °C", "C left in broken ligands by its first dose": [0, 0, 0, 0, 0.11, 1.9, 11], "at_400_°C_where_the_cycles_give_no_growth": {"left_on_each_nm2": {"Al*": 13, "Al(CH3)*": 8.1, "CCHCHCC*": 3.2, "O*": 2.5}, "most_limiting_step": "CH3* → CH3(g), in the dose and purge of Al(CH3)3. Its barrier on the bare face is 1.69 eV. Made ten times faster both ways, it raises the growth a few cycles later from 2.3e-05 to 8.8e-05, the most of 1 tried that pile up no residue. Over the last 20 of 200 more cycles the mean growth is 8.3e-05 with that haste, and 1e-05 without."}}, "optB88-vdW": {"outcomes": {"50 °C": "no growth of NiAl, with solid AlN favoured", "75 to 225 °C": "no growth of NiAl, with solid C favoured", "250 to 375 °C": "no growth of NiAl, with solid AlN favoured", "400 to 425 °C": "no growth of NiAl, with solid Al2O3 favoured", "450 °C": "no growth of NiAl, with solid C favoured", "475 to 550 °C": "the cycles deposit an excess of the co-reactant's metal, with solid C favoured", "575 to 650 °C": "no growth of NiAl, with solid C favoured"}, "°C": [100, 150, 200, 250, 300, 350, 400], "Ni in a cycle": [0, 0, 0, 0.011, 0, 0.0069, 0.0062], "Al in a cycle": [0, 0, 0, 0.025, 0.015, 0.057, 0.27], "Ni from the precursor alone, with no sink for its carbon": [0, 0, 0, 0, 0.029, 0, 0.0058], "Ni from the precursor alone, if its residues can form solids, and its carbon graphite, with no barrier": [0, 0, 0, 0, 0.029, 0, 0.0092], "still_changing_in_the_last_cycle": "275 to 300, 350, 400 to 425 and 500 to 600 °C", "earlier_cycles_that_did_grow_where_the_last_doesn't,_if_ten_or_more": {"300 °C": 12}, "C left in broken ligands by its first dose": [0, 0, 0, 0.02, 0.53, 6.2, 12], "at_400_°C_where_the_cycles_give_no_growth": {"left_on_each_nm2": {"Al*": 13, "Al(CH3)*": 6.4, "O*": 4.7, "CCHCHCC*": 2.5}, "most_limiting_step": "The face is still slowly filling with O, of which the doses remove less than they bring."}}, "RPBE": {"outcomes": {"50 to 325 °C": "no growth of NiAl, with solid C favoured", "350 °C": "no growth of NiAl, with solid Al2O3 favoured; the co-reactant by itself, from the clean face, goes on depositing its own metal", "375 to 450 °C": "no growth of NiAl, with solid C favoured; the co-reactant by itself, from the clean face, goes on depositing its own metal", "475 to 650 °C": "the cycles deposit an excess of the co-reactant's metal, with solid C favoured; the co-reactant by itself, from the clean face, goes on depositing its own metal"}, "°C": [100, 150, 200, 250, 300, 350, 400], "Ni in a cycle": [0, 0, 0, 0, 0, 0.014, 0], "Al in a cycle": [0, 0, 0, 0, 0.023, 0.37, 0.98], "Ni from the precursor alone, with no sink for its carbon": [0, 0, 0, 0, 0, 0.013, 0.014], "Ni from the precursor alone, if its residues can form solids, and its carbon graphite, with no barrier": [0, 0, 0, 0, 0, 0.013, 0.017], "atoms from Al(CH3)3 alone, in one dose after a long exposure of the clean face": [0, 0, 0, 0, 0.013, 0.28, 0.93], "still_changing_in_the_last_cycle": "400 to 450 and 550 to 650 °C", "C left in broken ligands by its first dose": [0, 0, 0, 0, 0, 0.025, 0.37], "at_400_°C_where_the_cycles_give_no_growth": {"left_on_each_nm2": {"Al*": 13, "Al(CH3)*": 4.2, "C2*": 2.1, "O*": 1.0}, "most_limiting_step": "None was confirmed. Making cyclo[CCHCHCHCH]* + H* → (Cp)* ten times faster both ways raises the growth a few cycles later from 0.00087 to 0.0085, the most of 25 tried that pile up no residue, but that gain fades. Over the last 20 of 200 more cycles the mean growth is 0.00015 with that haste, and 2e-06 without. No other step was followed so long."}}, "rev-vdW-DF2, if every adsorbate crowds every other": {"50 to 150 °C": "no growth of NiAl, with solid AlN favoured", "175 to 275 °C": "no growth of NiAl, with solid C favoured", "300 to 350 °C": "no growth of NiAl, with solid AlN favoured", "375 to 425 °C": "no growth of NiAl, with solid C favoured", "450 to 500 °C": "no growth of NiAl, with solid Al2O3 favoured", "525 to 650 °C": "no growth of NiAl, with solid C favoured"}}, "one_simulated_cycle": {"about": "Cycle 100 of rev-vdW-DF2's simulation at 400 °C, on each nm². Only the largest amounts are given.", "doses": [{"dose": "NiCp(NO)", "gases_given_off_less_taken_up": {"CH3(g)": 0.0097}, "left_after_its_purge": {"Al*": 13, "Al(CH3)*": 6.4, "CCHCHCC*": 3.5, "O*": 2.3}, "change_in_solids": {}}, {"dose": "Al(CH3)3", "gases_given_off_less_taken_up": {"CH3(g)": 0.91, "Al(CH3)3(g)": -0.31, "H2(g)": 0.0075}, "left_after_its_purge": {"Al*": 13, "Al(CH3)*": 6.4, "CCHCHCC*": 3.5, "O*": 2.3}, "change_in_solids": {"Al(s)": 0.3}}]}, "simulated_window_up_to_400_°C": {"rev-vdW-DF2": "none", "r²SCAN+rVV10": "none", "optB88-vdW": "none", "RPBE": "none", "agreement": "No functional has one.", "rev-vdW-DF2, if every adsorbate crowds every other": "none"}}